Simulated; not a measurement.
{"formula": "RbHg2O2", "space_group": "P-1", "property": "electric field gradients and quadrupole couplings", "method": {"name": "r²SCAN", "program": "dft", "known_error": "These runs use's own PAW data, which differ from the ground state's."}, "notes": ["The gradients are for atoms at rest. Vzz is the tensor's principal value of largest size. A coupling is the size of eQVzz/h, for the isotope's tabulated quadrupole moment Q (Stone, IAEA, INDC(NDS)-0833, 2021). A site's number counts its element's sites in the structure's order.", "Spin–orbit coupling is left out, which can move the gradients at and beside Hg. In our tests it moved some heavy elements' by next to nothing, and Bi's in Bi₂Se₃ by over half.", "The remaining notes are on the crystal's structure and ground state.", "The gap in r²SCAN is typically 20 to 30% too narrow, by our tests."], "caution": "Some of these results are doubtful; see the notes after them.", "structure": {"cell": {"a": 5.976, "b": 6.11, "c": 7.064, "alpha": 71.61, "beta": 87.96, "gamma": 68.82}, "sites": [["Rb", "2i", 0.1914, 0.1647, 0.0635], ["Hg", "2i", 0.1478, 0.1947, 0.5464], ["Hg", "2i", 0.4121, 0.6273, 0.6222], ["O", "2i", 0.0379, 0.5365, 0.7041], ["O", "2i", 0.3291, 0.8884, 0.7835]], "relaxed_in": "r²SCAN", "starting_structure": "a calculated one from the Alexandria database"}, "values": {"sites": {"Rb": {"Vzz_1e21_V_per_m2": -5.43, "asymmetry": 0.86, "isotope": "87Rb", "quadrupole_coupling_size_MHz": 17.5, "highest_NQR_line_MHz": 9.77}, "Hg1": {"Vzz_1e21_V_per_m2": -60.6, "asymmetry": 0.46, "Vzz_axis": "towards a neighbouring O", "isotope": "201Hg", "quadrupole_coupling_size_MHz": 567, "highest_NQR_line_MHz": 293}, "Hg2": {"Vzz_1e21_V_per_m2": 53.9, "asymmetry": 0.98, "isotope": "201Hg", "quadrupole_coupling_size_MHz": 504, "highest_NQR_line_MHz": 290}, "O1": {"Vzz_1e21_V_per_m2": 12.4, "asymmetry": 0.34, "isotope": "17O", "quadrupole_coupling_size_MHz": 7.66, "highest_NQR_line_MHz": 2.25}, "O2": {"Vzz_1e21_V_per_m2": -11.7, "asymmetry": 0.53, "isotope": "17O", "quadrupole_coupling_size_MHz": 7.22, "highest_NQR_line_MHz": 2.07}}}, "ground_state": {"method": "r²SCAN", "program": "dft", "energy_above_hull_meV_per_atom": 43, "magnetic_order": "none"}, "notes_on_the_results": {"notes": ["We haven't compared a gradient at Hg1 and Hg2 with measurement, so the known error doesn't cover it.", "Where the asymmetry is near 1, Vzz's sign and axis say little."]}, "run_times": {"this_property": ["r²SCAN single point with electric field gradients (10 atoms, 180 k-points): 26 s on 4 vCPUs (Intel Xeon)."]}}